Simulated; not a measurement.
{"formula": "Cs4KLiFe2F12", "space_group": "R-3m", "property": "refractive index and optical absorption", "method": {"name": "r²SCAN+U by independent particles, moved to HSE06's gap, without excitons, local fields, phonons or spin–orbit coupling", "program": "dft", "known_error": "We have no test on magnets, and in our tests on 54 other crystals with direct gaps over 1.2 eV, it missed the refractive index measured below the gap by 3% on average."}, "notes": ["In a magnet one shift for all transitions is crude, and those within an ion's own shell, which colour many such crystals, are missing.", "The onsets share the error of HSE06's gap. In our tests on 44 magnetic insulators of 3d metals, HSE06 missed the measured gap, mostly an edge of absorption, by 0.7 eV on average, and was usually too wide.", "Coordinates of k are in the reciprocal axes of the conventional cell.", "The remaining notes are on the crystal's structure and ground state.", "In our tests on five chlorides and bromides, the gap in r²SCAN with a U was up to 1.5 eV too narrow. We have tested no fluoride, whose gap may be several eV too narrow.", "r²SCAN+U can choose the wrong magnetic order, or give one to a crystal that really has none."], "caution": "Some of these results are doubtful; see the notes after them.", "values": {"refractive_index_at_long_wavelengths": 1.51, "electronic_permittivity": 2.28, "refractive_index_at_589_nm": 1.52, "refractive_index_at_589_nm_by_polarisation": {"across c": 1.52, "along c": 1.53}, "birefringence_at_long_wavelengths": 0.003, "birefringence_at_589_nm": 0.003, "abbe_number": 64, "onset_of_direct_absorption_at_1_per_μm_eV": 6.22, "onset_above_band_gap_eV": 0.85, "onset_of_direct_absorption_at_10_per_μm_eV": 6.49, "direct_absorption_at_589_nm_per_μm": 0, "efficiency_of_an_ideal_solar_cell_0.5_μm_thick_by_direct_absorption_percent": 0.0}, "structure": {"cell": {"a": 6.344, "c": 30.877}, "sites": [["Cs", "6c", 0, 0, 0.1333], ["Cs", "6c", 0, 0, 0.2855], ["K", "3a", 0, 0, 0], ["Li", "3b", 0, 0, 0.5], ["Fe", "6c", 0, 0, 0.4159], ["F", "18h", 0.1384, 0.8616, 0.4565], ["F", "18h", 0.1457, 0.8543, 0.6184]], "relaxed_in": "r²SCAN+U (U = 2.5 eV on Fe)", "starting_structure": "a calculated one from the Materials Project"}, "ground_state": {"method": "r²SCAN+U", "program": "dft", "energy_above_hull_meV_per_atom": 0, "magnetic_order": "antiferromagnetic", "kind_of_order_is_decided_in_this_method": false}, "notes_on_the_results": {"notes": ["Every transition is moved up by 1.34 eV, which makes the least direct gap 5.37 eV, as in HSE06. That is also its band gap.", "The transition across r²SCAN+U's least direct gap, at the zone-boundary point k = (0.5, 0, 0.5), is forbidden or nearly so: its Kane energy 2|p|²/m is under 0.01 eV. No transition at that point up to 3.0 eV higher has a mean Kane energy of 1 eV.", "Direct absorption that is under 1 per μm, but can still matter in a thick piece, begins at the least direct gap of 5.37 eV.", "Some polarisation reaches 1 per μm at 5.38 eV, but from 5.45 to 6.21 eV none does, and only at 6.26 eV do they all. By axis, it is first reached at 6.21 eV across c and 5.38 eV along c. In between, the strongest absorption falls back to 0.00 per μm, at 5.61 eV.", "Up to 12 eV, the mean ε₂, smoothed, has peaks of 1.7 at 6.7 eV, 1.4 at 7.7 eV and 2.2 at 8.9 eV.", "A weaker band lies below the main absorption, and the onset at 1 per μm may be either's.", "The remaining notes are on the crystal's structure and ground state.", "The magnetic order is undecided, since the lowest states are too close to rank with confidence.", "The gap depends on the order: in r²SCAN+U and on the same k-points, another state, with a net moment of 10.0 μB per formula unit, has a gap that is 0.08 eV narrower."]}, "run_times": {"this_property": ["HSE06 single point with band energies (20 atoms, 25 k-points, bands at 3 k-points, spin-polarised): 75 s on 16 vCPUs (AMD EPYC).", "r²SCAN+U single point with independent-particle optics, 2 runs (20 atoms, 108 k-points, spin-polarised): 35 s (1 k-point for the optics, 49 empty bands) and 14 min (82 empty bands) on 16 vCPUs (AMD EPYC).", "Together these used 4.2 vCPU-hours."]}}